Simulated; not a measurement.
{"formula": "Tl4MgU3Te8", "space_group": "R-3m", "property": "relaxed structure and formation energy", "method": {"name": "r²SCAN+rVV10", "program": "dft", "known_error": "On compounds of Pa to Cm in our tests, with or without rVV10, it missed over 50 measured formation enthalpies by 0.07 to 0.08 eV per atom and 147 volumes by 2.2% on average. Its competing phases and elements may have used any of our builds. Put on one zero, their energies agreed within 0.13 meV per atom in nine of ten, but about one magnetic run in fifty ended in another state."}, "notes": ["A learned potential took the relaxation's first steps, and DFT finished it. No distortion of lower symmetry was looked for, except any that an order of spins or orbitals brings, so the crystal may be unstable against one.", "The values with spin–orbit coupling rest on a further run, with no atom moved and the spins started along c. All the others leave it out. With Pa to Cm we haven't tested the coupling's effect on the formation energy against measurement, and it can differ much between functionals and between programs.", "The hull is built from a list of measured and predicted phases of these elements, in the same method. Most of those were relaxed by a learned potential and then loosely by DFT, which in a few left the potential's cell as it was.", "In our tests the cohesive energies of Th to Cm missed by up to 1 eV per atom.", "Without spin–orbit coupling, which lowers free atoms of Tl, Pb, Bi and Po, the cohesive energy is too high.", "The states at the Fermi level are averaged over about 0.1 eV.", "A label such as Tl1 counts that element's sites, in the structure's order.", "Our list of phases has no other structure of this formula, so none was compared.", "A partly filled 5f shell has several states in r²SCAN, and a calculation can end in one that is up to 0.1 eV per atom above the lowest, with another gap and another ranking of the magnetic orders. In our tests, r²SCAN's volumes for metals with moments on uranium ran from 4% too small to 7% too large.", "The moments on uranium are the spins alone, without the orbital moment, which opposes the spin and is usually as large or larger. The real moments on uranium, and their order, may be quite different, and in many such metals they vanish.", "Uranium has no stable isotope, so this crystal is radioactive.", "DFT can miss strong correlation in the 5f bands of uranium, so the real states at the Fermi level may be quite different.", "r²SCAN+rVV10 can give a metal moments that are too large, or that the real one lacks, and can choose the wrong order."], "caution": "Some of these results are doubtful; see the notes after them.", "structure": {"cell": {"a": 8.861, "c": 24.353}, "sites": [["Tl", "3a", 0, 0, 0], ["Tl", "9e", 0.5, 0, 0], ["Mg", "3b", 0, 0, 0.5], ["U", "9d", 0.5, 0, 0.5], ["Te", "6c", 0, 0, 0.2404], ["Te", "18h", 0.1629, 0.8371, 0.5714]], "relaxed_in": "r²SCAN+rVV10", "before_relaxation": {"source": "a calculated one from the Alexandria database", "space_group": "R-3m", "cell": {"a": 8.826, "c": 24.786}, "sites": [["Tl", "3a", 0, 0, 0], ["Tl", "9e", 0.5, 0, 0], ["Mg", "3b", 0, 0, 0.5], ["U", "9d", 0.5, 0, 0.5], ["Te", "6c", 0, 0, 0.239], ["Te", "18h", 0.1637, 0.8363, 0.5703]]}}, "values": {"formation_energy_eV_per_atom": -0.809, "energy_above_hull_meV_per_atom": 1, "cohesive_energy_eV_per_atom": 3.89, "band_gap_eV": 0.0, "states_at_fermi_level_per_eV_per_atom": 0.2, "unenhanced_sommerfeld_coefficient_mJ_per_K2_per_mol_of_atoms": 0.47, "density_g_per_cm3": 7.75, "volume_Å3_per_atom": 34.5, "magnetic_order": "ferromagnetic", "kind_of_order_is_decided_in_this_method": false, "net_moment_μB_per_formula_unit": 8.0, "formation_energy_with_spin_orbit_eV_per_atom": -0.762, "band_gap_with_spin_orbit_eV": 0.0, "states_at_fermi_level_with_spin_orbit_per_eV_per_atom": 0.21, "dimensions_of_bonding": 3, "is_polar": false, "nearest_neighbours_Å": {"Mg–Te": 3.04, "U–Te": 3.12, "Tl–Te": 3.41}, "neighbours": {"Tl1": "6 Te at 3.50 Å [TlTe₆ octahedron, angles 81 to 99°]", "Tl2": "6 Te (2 at 3.41 and 4 at 3.43 Å) [TlTe₆ octahedron, angles 78 to 102°]", "Mg": "6 Te at 3.04 Å [MgTe₆ octahedron]", "U": "6 Te (4 at 3.12 and 2 at 3.13 Å) [UTe₆ octahedron, angles 87 to 93°]", "Te1": "3 U at 3.13 Å and 3 Tl at 3.41 Å", "Te2": "1 Mg at 3.04 Å, 2 U at 3.12 Å and 3 Tl (2 at 3.43 and 1 at 3.50 Å)"}, "lowest_mixture_of_other_formulas": [{"formula": "TlUTe2", "space_group": "R-3m", "share_of_atoms": 0.5, "formation_energy_eV_per_atom": -0.839, "structure_is_from": "OQMD"}, {"formula": "Tl2UTe3", "space_group": "C2/m", "share_of_atoms": 0.375, "formation_energy_eV_per_atom": -0.7, "structure_is_from": "Alexandria"}, {"formula": "MgTe", "space_group": "P6_3mc", "share_of_atoms": 0.125, "formation_energy_eV_per_atom": -1.029, "structure_is_from": "the Materials Project"}], "energy_above_that_mixture_meV_per_atom": 1}, "notes_on_the_results": {"notes": ["Through its 6 Te, Tl1 shares edges with 6 Tl and 6 U, and corners with 6 Mg. Through its 6 Te, Tl2 shares edges with 6 Tl, 2 Mg and 4 U, and corners with 6 U. Through its 6 Te, Mg shares edges with 6 Tl and 6 U, and corners with 6 Tl. Through its 6 Te, U shares edges with 6 Tl, 2 Mg and 4 U, and corners with 6 Tl.", "The formation energy is relative to hcp Tl, hcp Mg, α-U and trigonal Te.", "The magnetic order is undecided, since a further order might lie lower by a rougher run, and the search that included it couldn't be completed."]}, "run_times": {"relaxation_and_ground_state": ["The learned potential PET-OMat, first guess at the structure, which DFT may not use (16 atoms): 15 s on 4 vCPUs (AMD EPYC).", "r²SCAN+rVV10 single point (16 atoms, 25 k-points, spin-polarised): 5.4 min on 4 vCPUs (Intel Xeon).", "r²SCAN+rVV10 single point, 8 runs (spin-polarised, light settings): from 1.9 min (16 atoms, 128 k-points) to 36 min (32 atoms, 54 k-points) on 16 vCPUs, summing to 83 min.", "r²SCAN+rVV10 single point (64 atoms, 25 k-points, spin-polarised, light settings): 41 min on 32 vCPUs (Intel Xeon).", "r²SCAN+rVV10 relaxation, with its SCF unconverged, 4 runs (spin-polarised): from 5.5 min (16 atoms, 108 k-points) to 35 min (32 atoms, 48 k-points) on 16 vCPUs (Intel Xeon), summing to 64 min.", "r²SCAN+rVV10 relaxation, with its SCF unconverged, 4 runs (spin-polarised): from 69 min to 2.7 h (both of those: 64 atoms, 128 k-points) on 32 vCPUs (Intel Xeon), summing to 7.4 h.", "r²SCAN+rVV10 relaxation (16 atoms, 108 k-points, spin-polarised, 6 steps): 36 min on 16 vCPUs (Intel Xeon).", "r²SCAN+rVV10 relaxation, 3 runs (spin-polarised): from 23 min (16 atoms, 432 k-points, 2 steps) to 3.3 h (32 atoms, 48 k-points, 8 steps) on 32 vCPUs (Intel Xeon), summing to 4.2 h.", "r²SCAN+rVV10 single point (16 atoms, 108 k-points, light settings): 8 s on 16 vCPUs (Intel Xeon).", "r²SCAN+rVV10 relaxation, out of memory, 2 runs (spin-polarised): 6 s (32 atoms, 256 k-points) and 9 s (64 atoms, 128 k-points) on 32 vCPUs.", "r²SCAN+rVV10 single point with band energies, with its SCF unconverged, 4 runs (16 atoms, 8×8×8 k-mesh, spin-polarised): from 5.0 min to 31 min (both of those: bands at 60 k-points) on 16 vCPUs, summing to 62 min.", "r²SCAN+rVV10 single point with band energies, 2 runs (16 atoms, 8×8×8 k-mesh, spin-polarised): 12 min (bands at 60 k-points) and 24 min (bands at 17 k-points) on 32 vCPUs.", "r²SCAN+rVV10 single point with density of states (16 atoms, 50 k-points, 400-point k-mesh for the density of states, spin-polarised): 4.5 min on 16 vCPUs (AMD EPYC).", "r²SCAN+rVV10+SOC single point with density of states (16 atoms, 50 k-points, 400-point k-mesh for the density of states): 6.8 min on 16 vCPUs (AMD EPYC).", "Together these used 481 vCPU-hours."]}}